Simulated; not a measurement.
{"formula": "LuNi2B2", "space_group": "C2/c", "property": "optical response and colour of a metal", "method": {"name": "r²SCAN", "program": "dft", "known_error": "In our tests on 21 metals, its reflectance near 633 nm missed the measured one by 4 percentage points in the median, but by 19 to 28 in copper, TiN and AuAl₂, and in an earlier test by 38 in VN."}, "notes": ["The spectrum is that of independent particles, without local fields or spin–orbit coupling. The free electrons' damping isn't calculated, but taken as 0.1 eV. The transitions between bands are smeared by 0.1 eV, and their lifetimes, which would smooth peaks and dips, are left out.", "A reflectance is a flat surface's at normal incidence, and the colour is that of its mirror reflection in daylight. They and ε are means over polarisations. The film is free-standing and has that mean ε, and the sunlight is AM1.5G. The sphere is far smaller than the wavelength, and a value for a range is a mean over photon energy.", "The lowest plasmon is taken as the first energy at which ε₁ rises through zero with an ε₂ under 2, or under 5 if that zero is sharp. The strongest peak of energy loss can lie far higher. Over 8 eV ε₁ often grazes zero, so the plasmon can be many eV wide, and another zero could have counted. Its energy hasn't been tested against measurement."], "caution": "The crystal's structure or ground state is in some doubt; see the notes after the results.", "structure": {"cell": {"a": 8.277, "b": 5.127, "c": 6.877, "beta": 127.6}, "sites": [["Lu", "4e", 0, 0.1336, 0.25], ["Ni", "8f", 0.1766, 0.3448, 0.7992], ["B", "8f", 0.1046, 0.4237, 0.0237]], "relaxed_in": "r²SCAN", "starting_structure": "a calculated one, made by putting other elements into a structure from the Materials Project or the Crystallography Open Database and relaxing it with the learned potential PET-OMat"}, "values": {"unscreened_plasma_energy_of_free_electrons_eV": 3.54, "least_unscreened_plasma_energy_over_polarisations_eV": 2.7, "polarisation_of_plasmon_and_onset": "in the direction in which the crystal conducts best", "lowest_plasmon_eV": 17.23, "interband_onset_eV": null, "reflectance_percent": {"450 nm": 45, "550 nm": 52, "633 nm": 53, "650 nm": 54}, "permittivity_at_633_nm": {"ε1": -1.7, "ε2": 16}, "interband_ε2": {"0.5 eV": 60, "0.75 eV": 39, "1 eV": 35, "1.25 eV": 21, "1.5 eV": 22, "2 eV": 16, "3 eV": 11, "5 eV": 6.2}, "plasmonic_quality_−ε1/ε2_at_633_nm": 0.1, "colour_CIELAB": {"L*": 77, "a*": -1, "b*": 6, "C*": 6}, "sunlight_absorbed_by_an_opaque_piece_percent": 44, "daylight_through_a_10_nm_film_percent": 29, "width_of_hyperbolic_range_eV": 0.0, "absorption_of_a_small_sphere_in_water_um2_per_um3": {"400 to 700 nm": 19, "700 to 1350 nm": 6.0}, "mean_interband_ε2_from_800_to_2500_nm": 33}, "ground_state": {"method": "r²SCAN", "program": "dft", "energy_above_hull_meV_per_atom": 0, "magnetic_order": "none"}, "notes_on_the_results": {"notes": ["The free electrons' plasma energy is 3.54 eV (4.2 along b, 3.6 at 15° from a and 2.7 at 23° from c). The plasmon is given for light polarised in the direction in which the crystal conducts best. That polarisation's ε₁ first rises through zero at 2.54 eV, but with an ε₂ of 9.8 that is too damped to count as a plasmon. The lowest zero that is sharp, or has little loss, is the plasmon at 17.23 eV.", "For light polarised in the direction in which the crystal conducts best, the ε₂ of the transitions between bands is already over 1 at 0.3 eV, the lowest energy that is looked at, so no onset is given. A clear window, in which it stays under 1 just above the plasmon, is looked for only where the plasmon lies under 5 eV.", "At 633 nm, by axis, ε is −6.9 + 18i at 17° from a, −2.4 + 13i along b and 4.1 + 18i at 20° from c. Depending on the polarisation, the reflectance runs from 49 to 60%, a contrast of 10 points by the unrounded values.", "The absorption of a small sphere of it in water has no strong, clear peak between 0.5 and 5 eV, but rises to 54 μm² per μm³ by 5 eV. The sphere's plasmon needs ε₁ near −3.5 and a small ε₂.", "From 5.79 eV to 8 eV, the highest that is looked at, ε₁ is negative for one polarisation and positive for another, and that is the widest of several such stretches. But to count as hyperbolic it has to be larger in size than ε₂ in both, and no such range is 0.05 eV wide. Within that stretch it comes nearest at 7.56 eV, where ε is −0.76 + 5.1i at 53° from c and 1.2 + 5.7i along b.", "The remaining notes are on the crystal's structure and ground state.", "Learned potentials relaxed some other structures of this formula and put them higher, and DFT didn't calculate them, so one may still be lower."]}, "run_times": {"this_property": ["r²SCAN single point with independent-particle optics (10 atoms, 567 k-points, 137 bands, k·p interpolation between the k-points): 49 s on 16 vCPUs (Intel Xeon)."]}}